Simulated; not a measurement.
{"property": "XPS core-level shifts at a defect", "host": "wurtzite AlN", "formula": "AlN", "space_group": "P6_3mc", "defect": "Ge on a site of Al next to Si on a site of Al", "symbol": "Ge_Al–Si_Al(-2)", "charge": -2, "series": ["Core-level shifts of Ge in wurtzite AlN", "Core-level shifts of Si in wurtzite AlN", "Core-level shifts of the host's atoms around a guest on a site of Al next to Si on a site of Al in wurtzite AlN"], "method": "Every value is calculated by DFT, and not measured, in the plane-wave PAW program VASP 6.6.1. The cell has 160 sites, on a lattice from r²SCAN in our DFT code, with one mean-value k-point, a cutoff of 410 eV, a finer grid for the density than usual and the PAW files Al_GW, Ge_d_GW, N and Si_GW. The start is the lowest state of this charge in an earlier search of many sites, shapes and spins, in r²SCAN and HSE06. Its relaxation is in the meta-GGA r²SCAN, as a closed shell. That state's bonds, charges and core levels are used to choose at most three atoms, within 5.5 Å of the defect. On that structure, r²SCAN, the screened hybrid HSE06 and the GGA PBEsol give each one's binding energy as the difference of two total energies (ΔSCF), without and with a whole core hole. Its electron leaves the cell, the valence electrons relax, and the atoms and the other core electrons are held. The hole has no spin, and there is no spin–orbit coupling. Such an energy holds a constant of the PAW file, so only its shift is given, from a reference in the same supercell. Our own code aligns each cell with the perfect one by its far atoms' core levels, and takes out the potential of a charged defect's images, as Kumagai and Oba's point charges (Phys. Rev. B 89, 195205) in the crystal's calculated static permittivity. Bader charges are from critic2, with the smooth valence density summed in the whole density's basins, so they can differ from all-electron ones. The warm-ups start from neutral atoms' density, which in a charged cell draws a harmless warning from VASP's mixer (BRMIX).", "definitions": "A positive shift is to a higher binding energy. It's that between two peaks of one sample, with one Fermi level, in the limit of few defects. A defect that moves the Fermi level also moves all the peaks together, which isn't counted. A charged defect's own potential is counted, with no screening by free carriers or by a nearby defect of the other sign. The initial-state part is from the Kohn–Sham core level in the ground state, and the screening part is the rest, which is negative where the electrons screen the hole better than at the reference. The final state is the one that an SCF with a closed shell reached, and there are no satellites, widths or intensities. Few atoms lie beside a dilute defect, so a shift doesn't show that its peak could be seen. A small v is a vacancy.", "lab_check": "This method missed its lab check, whose mark was a mean miss of 25%. On 36 shifts of a host's atom with one or two known bonds changed, r²SCAN's mean miss was 0.63 eV, or 56% of the measured shifts' mean size (59% in HSE06 and 52% in PBEsol). Of the 34 that were measured at 0.3 eV or more, it gave 33 the right sign and 1 almost no shift, but it gave the smaller shift of Si–H in silicon the wrong sign. All are lines of O, C, Si, Ge or As, so no metal's line was checked, and none was measured at a lone defect in a bulk crystal. They are of the same bond at a surface, at an interface or in a film, where its strain, screening and charge differ. Our shift was too large in 13 of the 14 where our defect was charged (mostly O–H), and too small in 15 of the 22 where it was neutral. On 6 shifts between two forms of a guest, mostly in heavily doped or implanted samples, r²SCAN's mean miss was 2.55 eV (89%), with every sign right. Most of that miss is from two shifts in SiO₂ between forms of opposite charge, which it made about 2.5 times too large.", "known_error": "In our tests in r²SCAN, a cell about twice as large moved 35 shifts at 16 charged defects by a mean 0.02 eV (1.5% of their mean size) and at most 0.08, and 12 shifts at 6 neutral ones by a mean 0.04 eV (6%) and at most 0.15, at a deep defect in silicon. A cutoff of 600 eV with harder PAW files for the light elements moved 20 shifts by a mean 0.01 eV (0.7%). Like atoms' core levels in the perfect cells differ by up to 0.04 eV, and mostly by under 0.01, so a shift of under 0.1 eV means little. Searching 61 defects again, with three times the random moves, found a lower state at 7 of their 183 stable charges (4%).", "notes": ["In our tests on a few gas molecules, the frozen core of this PAW file for Si made Si 2p shifts about 10% larger than all-electron ΔSCF's in PySCF with bonds to F or Cl, and about 20% with bonds to O."], "lines": [{"line": "Ge 2p", "atom": "Ge1", "which": "the defect's own Ge", "neighbours_in_r²SCAN": "3 N at 2.10 to 2.51 Å and 2 Al at 2.68 Å", "Bader_charge_in_r²SCAN_e": -0.12, "against": "the line of Ge_Al(+1) in the same crystal", "shift_eV": {"r²SCAN": -4.74, "HSE06": -4.73, "PBEsol": -4.43}, "agreement_between_methods": "The three methods agree on the sign. They span 0.31 eV, or 7% of their mean size.", "parts_in_r²SCAN_eV": {"initial_state": -4.15, "screening": -0.59}, "alignment_and_images_included_in_r²SCAN_eV": -1.14, "reference_sites_in_r²SCAN": [{"neighbours": "4 N at 1.87 to 1.88 Å", "Bader_charge_e": 2.03}]}, {"line": "Si 2p", "atom": "Si2", "which": "the defect's own Si", "neighbours_in_r²SCAN": "4 N at 1.65 to 1.81 Å", "Bader_charge_in_r²SCAN_e": 3.04, "against": "the line of Si_Al(+1) in the same crystal", "shift_eV": {"r²SCAN": -1.91, "HSE06": -1.9, "PBEsol": -1.87}, "agreement_between_methods": "The three methods agree on the sign. They span 0.04 eV, or 2% of their mean size.", "parts_in_r²SCAN_eV": {"initial_state": -1.86, "screening": -0.05}, "alignment_and_images_included_in_r²SCAN_eV": -1.16, "reference_sites_in_r²SCAN": [{"neighbours": "4 N at 1.78 Å", "Bader_charge_e": 3.05}]}, {"line": "N 1s", "atom": "N3", "which": "the N whose bonds the defect changes most, or one of several such, which is on or near a site of its own, 1.7 Å from the nearest part of the defect", "neighbours_in_r²SCAN": "1 Si at 1.65 Å and 2 Al at 1.82 to 1.83 Å", "Bader_charge_in_r²SCAN_e": -2.34, "against": "the line of N in the perfect crystal", "shift_eV": {"r²SCAN": -1.95, "HSE06": -1.97, "PBEsol": -1.85}, "agreement_between_methods": "The three methods agree on the sign. They span 0.12 eV, or 6% of their mean size.", "parts_in_r²SCAN_eV": {"initial_state": -1.84, "screening": -0.11}, "alignment_and_images_included_in_r²SCAN_eV": -0.73, "reference_sites_in_r²SCAN": [{"neighbours": "4 Al at 1.89 to 1.90 Å", "Bader_charge_e": -2.41}]}], "structure_in_r²SCAN": {"shape": "One Ge lies 0.47 Å from a 4-fold site of Al, with 3 N at 2.10 to 2.51 Å and 2 Al at 2.68 Å. One Si lies on a 4-fold site of Al, with 4 N at 1.65 to 1.81 Å. Those two atoms are 3.63 Å apart. Of the host's other atoms, these have drawn together: N–Al from 3.08 to 1.97 Å.", "largest_force_eV_per_Å": 0.03, "triplet_above_the_closed_shell_at_this_structure_and_k_point_eV": 1.39, "nearest_and_most_shifted_atoms": {"columns": "atom, x, y and z (Å from the defect's middle), Bader charge (e), and initial-state shift (eV; Al 2p, Ge 2p, N 1s and Si 2p) from its own site in the perfect crystal, or for one of the defect's own atoms from its reference", "rows": ["Ge1 -0.967 0.566 1.428 -0.12 -4.15", "Si2 0.967 -0.566 -1.428 +3.04 -1.86", "N3 1.290 -0.755 0.182 -2.34 -1.84", "N4 2.387 0.349 -2.034 -2.41 -0.13", "N5 0.879 -2.254 -2.036 -2.41 -0.12", "N6 -0.529 0.300 -1.981 -2.40 -0.01", "N7 -2.333 -0.638 0.377 -2.24 -1.36", "N8 -0.629 2.352 0.370 -2.24 -1.42", "N9 -0.696 0.392 3.914 -2.38 -2.14", "Al10 -2.194 2.932 1.197 +2.40 -1.04", "Al11 -3.633 0.426 1.191 +2.40 -1.02", "Al12 -0.719 2.207 3.748 +2.40 -0.97", "Al13 -2.277 -0.497 3.747 +2.41 -0.96", "Al14 2.432 -3.179 -1.331 +2.41 -0.34", "Al15 3.981 -0.519 -1.332 +2.41 -0.36", "Al16 2.436 0.375 -3.930 +2.41 -0.52", "N17 -0.676 2.311 5.660 -2.41 -1.21", "N18 -2.346 -0.586 5.658 -2.41 -1.18", "N19 0.994 -0.585 5.607 -2.41 -1.27"]}, "references": {"Ge_Al(+1)": "One Ge lies on a 4-fold site of Al, with 4 N at 1.87 to 1.88 Å.", "Si_Al(+1)": "One Si lies on a 4-fold site of Al, with 4 N at 1.78 Å."}, "primitive_cell_Å": ["3.1071 0.0000 0.0000", "-1.5536 2.6908 0.0000", "0.0000 0.0000 4.9789"], "supercell_matrix": [[-4, 0, 0], [1, -2, 2], [2, 5, 0]], "nearest_image_Å": 12.4}, "run_times": ["r²SCAN relaxation in VASP, with core levels and a triplet's single point, 3 runs (160 atoms): 284 to 662 s each on 16 vCPUs (AMD EPYC).", "r²SCAN relaxation of the perfect cell in VASP, with core levels (160 atoms): 212 s on 16 vCPUs (AMD EPYC).", "r²SCAN single point in VASP, and its Bader charges in critic2, 4 runs (160 atoms): 374 to 461 s each on 16 vCPUs (AMD EPYC, Intel Xeon).", "r²SCAN single points without a core hole and with each, in VASP, from a semilocal warm-up, 4 runs (160 atoms): 265 to 1,068 s each on 16 vCPUs (AMD EPYC, Intel Xeon).", "HSE06 single point without a core hole, in VASP, from a semilocal warm-up, 4 runs (160 atoms): 359 to 895 s each on 16 vCPUs (AMD EPYC).", "HSE06 single point with a core hole, in VASP, from a semilocal warm-up, 6 runs (160 atoms): 332 to 778 s each on 16 vCPUs (AMD EPYC, Intel Xeon).", "PBEsol single points without a core hole and with each, in VASP, from a semilocal warm-up, 4 runs (160 atoms): 110 to 312 s each on 16 vCPUs (AMD EPYC, Intel Xeon).", "PBEsol single point without a core hole, in VASP, from a semilocal warm-up (160 atoms): 184 s on 16 vCPUs (AMD EPYC)."]}